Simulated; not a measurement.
{"formula": "Cs3TbF6", "space_group": "Fm-3m", "property": "Seebeck coefficient against doping and temperature", "of": {"carriers": "electrons"}, "method": {"name": "Boltzmann equation at a constant relaxation time, on HSE06's bands without spin–orbit coupling, as our own script fitted them to its levels and r²SCAN's", "program": "Our DFT code and BoltzTraP2 26.3.1", "known_error": "In our only tests with gaps over 1 eV in r²SCAN, on three oxides and TiCoSb, whose gaps reach 2.2 eV, it fell short of all 14 measured coefficients, typically by a third. Those tests were with spin–orbit coupling."}, "notes": ["BoltzTraP2 interpolated the bands from 316 k-points that symmetry leaves distinct, and misses further points near the edges by about 3 meV.", "Each mass is that of one parabolic band with as many electrons and the same conductivity or Seebeck coefficient.", "While one sign of carrier conducts, the coefficient depends on how the relaxation time changes with energy, and not on its length. The second set of values has scattering in proportion to the density of states, which in doped crystals missed measurements by more, nearly always falling short, and sometimes had the wrong sign.", "The highest power factor is sought among the dopings of 10¹⁷ to 10²¹ per cm³ that give the coefficient the carriers' own sign, and leave the Fermi level within 0.5 eV of the gap.", "Doping only moves the Fermi level in the static crystal's bands, which is crude at 10²¹ per cm³. Phonon drag and polarons are left out, and whether the crystal can be so doped or so heated isn't calculated.", "The remaining notes are on the crystal's structure and ground state.", "A real form can lie above another if it is made at high pressure or temperature. DFT can also misrank two forms, as r²SCAN puts rutile above anatase, and hcp Co above bcc.", "Tb is calculated as trivalent, with its 4f electrons held in the core, so their moment and levels are left out. Its PAW file is pslibrary's, regenerated with an added f projector that was set by agreement with VASP.", "Tb's filled 4f level can really lie above the anions' bands, and narrow the gap greatly.", "The gap in r²SCAN is usually too narrow, unless a real 4f level lies inside it."], "caution": "Some of these results are doubtful; see the notes after them.", "structure": {"cell": {"a": 9.96}, "sites": [["Cs", "4a", 0, 0, 0], ["Cs", "8c", 0.25, 0.25, 0.25], ["Tb", "4b", 0.5, 0.5, 0.5], ["F", "24e", 0.2812, 0, 0]], "relaxed_in": "r²SCAN", "starting_structure": "a calculated one from the Materials Project"}, "values": {"net_doping_per_cm3": [1e+18, 1e+19, 1e+20, 1e+21], "seebeck_coefficient_microvolt_per_K": {"300 K": [-399, -208, -66, null], "600 K": [-489, -293, -120, null], "900 K": [-542, -345, -162, null]}, "seebeck_coefficient_with_scattering_by_density_of_states_microvolt_per_K": {"300 K": [-349, -166, -43, null], "600 K": [-440, -247, -85, null], "900 K": [-492, -296, -120, null]}, "conductivity_over_relaxation_time_1e18_per_ohm_m_s": {"300 K": [0.058, 0.58, 5.6, null], "600 K": [0.057, 0.56, 5.5, null], "900 K": [0.055, 0.55, 5.4, null]}, "fermi_level_above_the_conduction_band_bottom_eV": {"300 K": [-0.05, 0.02, 0.16, null], "600 K": [-0.16, -0.04, 0.14, null], "900 K": [-0.29, -0.11, 0.12, null]}, "conductivity_mass_in_electron_masses": {"300 K": [0.49, 0.49, 0.51, null], "600 K": [0.5, 0.5, 0.51, null], "900 K": [0.51, 0.51, 0.52, null]}, "seebeck_mass_in_electron_masses": {"300 K": [0.48, 0.48, 0.49, null], "600 K": [0.48, 0.48, 0.49, null], "900 K": [0.49, 0.49, 0.49, null]}, "highest_power_factor_over_relaxation_time_1e10_W_per_m_K2_s": {"300 K": 2.9, "600 K": 8.0, "900 K": 14}, "doping_at_that_power_factor_per_cm3": {"300 K": 3e+19, "600 K": 8e+19, "900 K": 1e+20}, "seebeck_coefficient_at_that_power_factor_microvolt_per_K": {"300 K": -131, "600 K": -132, "900 K": -136}, "gap_of_these_bands_eV": 7.67}, "ground_state": {"method": "r²SCAN", "program": "our DFT code", "energy_above_hull_meV_per_atom": 38, "magnetic_order_without_4f_moments": "none"}, "notes_on_the_results": {"notes": ["The bands are r²SCAN's, corrected by a fit to HSE06's own levels at 52 k-points. Near the edges the fit misses a point that is left out of it by about 1 meV, on average.", "The bands have a gap of 7.67 eV, against a gap of 6.55 eV in r²SCAN. The 4f electrons of Tb are held in the core. That leaves out their moments, which would scatter the carriers, and their levels, which may lie in the gap and trap them.", "Within 0.3 eV of their bottom, the conduction bands have minima at Γ (one valley).", "These bands leave out spin–orbit coupling, which our DFT code can't give with the PAW files that we made to hold 4f in the core. It would change the coefficient wherever it splits or moves a band's edge. In VASP's r²SCAN, the bands have a gap of 6.43 eV with it, and a gap of 6.56 eV without.", "A null Seebeck coefficient at one doping is where the Fermi level would lie over 0.5 eV beyond the gap, which wasn't calculated.", "The remaining notes are on the crystal's structure and ground state.", "The crystal lies 38 meV per atom above another structure of this formula, one from OQMD in space group P2_1/c."]}, "run_times": {"this_property": ["Our DFT code, r²SCAN single point with band energies, 3 runs (10 atoms, 4×4×4 k-mesh): from 7 s (bands at 4 k-points) to 9 s (bands at 16 k-points) on 4 vCPUs, summing to 24 s.", "Our DFT code, r²SCAN single point with band energies, 2 runs (10 atoms, 4×4×4 k-mesh): 8 s (bands at 96 k-points) and 12 s (bands at 244 k-points) on 16 vCPUs (AMD EPYC).", "Gaussian-process model of a hybrid's correction to the bands, 3 runs: 2 to 3 s each on 4 vCPUs (AMD EPYC), summing to 8 s.", "Our DFT code, HSE06 single point with band energies, 2 runs (10 atoms, 3×3×3 k-mesh, light settings): 2.0 min (bands at 20 k-points) and 2.4 min (bands at 28 k-points) on 16 vCPUs (AMD EPYC).", "BoltzTraP2, band interpolation and Boltzmann transport (10 atoms, 16 bands, 316 irreducible k-points): 7 s on 4 vCPUs (AMD EPYC).", "BoltzTraP2, band interpolation and search for valleys (10 atoms, 16 bands, 316 irreducible k-points): 3 s on 4 vCPUs (AMD EPYC).", "Together these used 77 vCPU-minutes."]}}